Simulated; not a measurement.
{"material": "amorphous SiO₂/largely crystalline HfO₂ with an oxide layer of 75% Na and 25% Tb", "family": "dipole layers between amorphous silica and largely crystalline hafnia", "design": {"dopant": "Na", "codopant": "Tb", "share": 25}, "added_cations_1e14_per_cm2": {"Na": 5.44, "Tb": 1.81}, "method": "Learned potentials made this structure. NEP89 quenched the two films, and PET-MAD relaxed them, and then, with every mass set to 25 u, melted the middle of the stack at 5000 K, held it at 3200 K for 4.5 ps, cooled it to 1400 K in 9 ps and then to 100 K, and relaxed it. r²SCAN in our DFT code at 500 eV (PAW, Γ point, dipole correction) then relaxed it for up to 12 steps, towards 0.12 eV/Å. Atoms tagged 0 stayed where the potentials put them, and those tagged 2 moved as one body. The undoped stacks' and crystalline oxides' values were calculated beforehand in our DFT code, with the same PAW files. A threshold shift is the vacuum step of a blank, which is the same stack with a layer of HfO₂, less this stack's. The learned potential is poor for open 4f shells, so it melted Y in place of Tb, and only the DFT relaxation tells the two apart. There Tb is trivalent, with its 4f electrons held in the core, so their levels are left out of the gap.", "check_against_measurements": "This method missed its check: for six elements, differences between mean shifts were 0.32 V off, where 0.25 was allowed and predicting no change gives 0.44. That supports a large change's direction, and not its size. The other quantities are unchecked. No measured shift was compared for Na. No measured shift was compared for Tb.", "limits": "There is no silicon channel, gate metal or fixed charge, and the layer was put at the interface by hand. The potentials have no explicit long-range electrostatics. PET-MAD's energies favour large dipoles more than r²SCAN's do, so it probably exaggerates differences between layers. The slab's free faces can set its gap. The melt's height is fixed by an assumed volume for each oxide, which the added thickness mostly repeats.", "note": "This is one small glass. Its step scatters from glass to glass by 0.6 to 1.2 V, depending on the layer, so only the mean of many is a prediction. A state's shares are as our DFT code divides it among the atoms, and another division would give other shares.", "caution": "Some of these results are doubtful; see the notes after them.", "zero_of_the_shifts": "The blank only adds HfO₂ to HfO₂, which should shift nothing, yet its vacuum step lies 0.26 ± 0.05 V from that of the stack with no layer, for an unknown cause. So the zero of these shifts is unsure by about that much, and those from the blank were mostly more negative than the measured ones.", "threshold_shift_of_all_cells_V": {"mean": -1.317, "standard_error": 0.083, "cells": 126, "mean_from_the_stack_with_no_layer": -1.059}, "r2SCAN": {"vacuum_step_hafnia_less_silica_eV": -0.107, "slab_gap_eV": 4.006, "highest_filled_state_shares": {"Si": 0.04, "O": 0.94, "Hf": 0.0, "Na": 0.02, "Tb": 0.0}, "lowest_empty_state_shares": {"Si": 0.02, "O": 0.46, "Hf": 0.48, "Na": 0.02, "Tb": 0.02}, "threshold_shift_V": -1.421, "largest_force_left_eV_per_angstrom": 0.102, "dopants": {"Na": {"effective_coordination_number": 4.46, "oxygen_bond_angstrom": 2.398, "share_of_its_oxygens_on_Si": 0.71, "share_of_its_oxygens_on_Hf": 0.46}, "Tb": {"effective_coordination_number": 5.04, "oxygen_bond_angstrom": 2.261, "share_of_its_oxygens_on_Si": 0.5, "share_of_its_oxygens_on_Hf": 0.75}}, "Si_O_Si_bridges": 41, "oxygens_on_one_Si": 14, "O_O_bonds": 0}, "structure_from_the_learned_potentials": {"cell_angstrom": [10.5, 10.5, 28.0], "elements": "Si O O O O O O O O O Si O Si O O Si Si Si O O O O Si O O O O O Si O O Si O O O Si Si O O O O O O O O Si O Si O O Si Si Si O Si Si Si Si O O Si O O Si O O O Si O O Si O O O Hf Hf Hf O O Hf Hf O O O O Hf O O O Hf O O Hf O O O Hf O O Hf Hf Hf O Hf O O O O Hf O Hf O O O Hf Hf O O O O Hf O Hf O Hf O O O O Hf O O O O O O O Hf O O O O Hf Hf Na Tb Na O Na O O O O Na O Tb Na Na", "tags": "10111111100010110000100100100100111111000100100010111111100011001100011121121111111122221112121212122121122122222111212221212212122211211121122211111111111111", "positions_angstrom": [[9.069, 2.295, 10.6], [1.604, 3.578, 8.416], [9.128, 1.709, 9.113], [5.682, 4.387, 10.052], [8.007, 6.162, 12.366], [8.27, 9.767, 9.675], [9.335, 0.846, 11.466], [7.516, 2.702, 10.904], [4.07, 9.904, 11.759], [5.848, 6.997, 8.779], [1.526, 3.075, 6.883], [8.261, 9.441, 5.152], [10.413, 1.467, 13.998], [1.726, 1.472, 6.818], [2.16, 7.767, 12.004], [2.348, 6.949, 10.641], [8.939, 3.014, 5.798], [4.393, 4.19, 6.825], [9.164, 0.213, 7.275], [5.529, 4.785, 5.766], [4.91, 1.717, 10.443], [5.599, 0.946, 5.98], [9.341, 0.075, 5.657], [2.666, 1.316, 12.095], [7.541, 5.536, 7.336], [2.897, 3.779, 6.219], [5.431, 3.167, 12.465], [0.413, 10.182, 5.395], [8.28, 0.438, 8.595], [7.58, 4.309, 14.369], [4.138, 5.215, 8.058], [7.196, 8.347, 5.784], [1.318, 5.743, 10.118], [6.518, 8.167, 11.437], [9.109, 8.533, 11.712], [2.037, 2.77, 12.521], [1.759, 9.559, 9.231], [7.877, 6.926, 14.895], [1.435, 9.415, 7.635], [3.192, 10.084, 5.747], [8.231, 4.339, 5.094], [0.47, 2.48, 12.831], [5.116, 2.912, 7.521], [6.744, 0.899, 8.31], [8.198, 6.864, 9.708], [7.1, 5.345, 5.776], [7.702, 2.66, 6.821], [7.386, 6.855, 8.28], [2.656, 0.318, 9.715], [7.171, 6.848, 5.096], [1.148, 4.104, 9.958], [4.935, 5.682, 9.425], [5.884, 3.002, 10.969], [10.171, 3.517, 10.449], [3.679, 0.739, 10.922], [7.889, 7.414, 11.295], [9.468, 9.824, 10.815], [1.708, 10.411, 6.379], [7.702, 8.119, 7.313], [9.097, 1.572, 5.006], [7.284, 5.836, 13.814], [5.674, 5.896, 13.808], [4.488, 10.1, 7.976], [6.295, 1.896, 7.118], [2.408, 8.081, 9.446], [2.184, 3.595, 11.125], [5.653, 8.899, 5.802], [4.717, 10.113, 6.367], [10.487, 3.394, 6.309], [3.888, 6.3, 10.495], [7.221, 8.043, 15.894], [6.536, 9.3, 15.151], [4.808, 5.958, 22.994], [9.148, 3.865, 16.934], [2.508, 2.095, 15.755], [6.247, 9.461, 21.467], [2.552, 4.433, 18.864], [1.199, 5.921, 19.405], [3.732, 8.622, 17.926], [10.448, 2.487, 17.675], [2.152, 7.708, 18.816], [4.006, 0.869, 17.281], [6.411, 2.176, 19.201], [3.883, 3.488, 16.287], [2.366, 5.96, 22.942], [0.997, 2.46, 21.462], [10.059, 9.46, 22.994], [5.132, 0.711, 21.176], [5.994, 7.468, 16.82], [5.221, 2.567, 17.549], [1.617, 9.585, 19.391], [10.381, 7.71, 21.179], [7.995, 0.773, 18.924], [5.133, 7.709, 21.18], [9.242, 9.8, 19.224], [10.382, 4.211, 21.178], [2.502, 9.683, 13.211], [2.366, 2.461, 22.935], [0.396, 9.67, 10.1], [8.913, 4.209, 22.571], [6.25, 2.46, 21.472], [7.971, 2.759, 15.649], [10.059, 5.96, 22.994], [9.283, 7.924, 18.622], [6.301, 9.3, 19.265], [5.132, 4.209, 21.18], [2.408, 0.708, 20.98], [0.512, 7.817, 17.645], [0.998, 5.961, 21.468], [2.367, 9.464, 22.94], [3.66, 4.208, 22.568], [7.618, 2.463, 22.95], [7.66, 4.206, 20.987], [2.77, 3.269, 13.877], [7.858, 4.362, 18.782], [5.387, 7.541, 18.686], [7.66, 0.716, 20.987], [1.218, 2.383, 19.37], [7.659, 7.71, 20.986], [4.808, 9.459, 22.991], [3.66, 0.708, 22.565], [8.704, 1.23, 17.033], [6.247, 5.959, 21.47], [3.653, 6.153, 18.668], [3.662, 7.708, 22.569], [7.617, 9.464, 22.94], [6.352, 5.891, 19.374], [2.41, 4.212, 20.981], [6.102, 2.079, 15.63], [8.912, 7.71, 22.57], [10.061, 2.459, 22.991], [10.381, 0.71, 21.176], [3.384, 8.514, 14.418], [9.025, 2.549, 19.197], [4.808, 2.458, 22.994], [6.636, 3.991, 17.24], [1.408, 0.986, 17.253], [2.59, 0.869, 18.877], [7.618, 5.961, 22.942], [0.46, 2.223, 15.367], [8.93, 5.978, 18.62], [2.41, 7.71, 20.985], [0.997, 9.46, 21.466], [8.913, 0.71, 22.57], [10.3, 9.86, 16.291], [5.069, 3.886, 14.383], [4.715, 7.534, 12.61], [3.19, 0.562, 14.709], [10.432, 5.673, 16.69], [8.805, 1.53, 14.192], [1.414, 3.907, 17.292], [8.434, 8.446, 16.902], [0.606, 10.482, 13.832], [3.757, 7.812, 7.62], [3.727, 2.759, 18.963], [4.462, 9.551, 15.955], [7.342, 10.376, 13.347], [5.724, 9.417, 9.742]]}, "structure_after_r2SCAN": {"cell_angstrom": [10.5, 10.5, 28.0], "elements": "Si O O O O O O O O O Si O Si O O Si Si Si O O O O Si O O O O O Si O O Si O O O Si Si O O O O O O O O Si O Si O O Si Si Si O Si Si Si Si O O Si O O Si O O O Si O O Si O O O Hf Hf Hf O O Hf Hf O O O O Hf O O O Hf O O Hf O O O Hf O O Hf Hf Hf O Hf O O O O Hf O Hf O O O Hf Hf O O O O Hf O Hf O Hf O O O O Hf O O O O O O O Hf O O O O Hf Hf Na Tb Na O Na O O O O Na O Tb Na Na", "tags": "10111111100010110000100100100100111111000100100010111111100011001100011121121111111122221112121212122121122122222111212221212212122211211121122211111111111111", "positions_angstrom": [[9.145, 2.292, 10.569], [1.604, 3.578, 8.416], [9.138, 1.722, 9.076], [5.796, 4.401, 9.962], [8.306, 6.053, 12.206], [8.313, 9.762, 9.664], [9.431, 0.837, 11.4], [7.603, 2.718, 10.884], [4.247, 9.855, 11.506], [5.848, 6.997, 8.779], [1.526, 3.075, 6.883], [8.261, 9.441, 5.152], [10.745, 1.302, 13.844], [1.726, 1.472, 6.818], [2.256, 7.758, 11.957], [2.413, 6.938, 10.602], [8.939, 3.014, 5.798], [4.393, 4.19, 6.825], [9.164, 0.213, 7.275], [5.529, 4.785, 5.766], [5.034, 1.738, 10.286], [5.599, 0.946, 5.98], [9.341, 0.075, 5.657], [2.96, 1.328, 12.004], [7.541, 5.536, 7.336], [2.897, 3.779, 6.219], [5.455, 3.191, 12.336], [0.413, 10.182, 5.395], [8.28, 0.438, 8.595], [7.947, 4.142, 14.156], [4.138, 5.215, 8.058], [7.196, 8.347, 5.784], [1.362, 5.748, 10.099], [6.611, 7.998, 11.417], [9.169, 8.533, 11.678], [2.3, 2.75, 12.445], [1.826, 9.547, 9.21], [8.336, 6.745, 14.739], [1.435, 9.415, 7.635], [3.192, 10.084, 5.747], [8.231, 4.339, 5.094], [0.749, 2.391, 12.728], [5.116, 2.912, 7.521], [6.744, 0.899, 8.31], [8.283, 6.859, 9.634], [7.1, 5.345, 5.776], [7.702, 2.66, 6.821], [7.386, 6.855, 8.28], [2.673, 0.353, 9.655], [7.171, 6.848, 5.096], [1.219, 4.104, 9.963], [4.972, 5.666, 9.404], [5.974, 3.006, 10.872], [10.259, 3.499, 10.455], [3.83, 0.732, 10.757], [8.025, 7.348, 11.24], [9.545, 9.809, 10.77], [1.708, 10.411, 6.379], [7.702, 8.119, 7.313], [9.097, 1.572, 5.006], [7.67, 5.694, 13.677], [6.066, 5.802, 13.742], [4.488, 10.1, 7.976], [6.295, 1.896, 7.118], [2.496, 8.07, 9.404], [2.332, 3.624, 11.067], [5.653, 8.899, 5.802], [4.717, 10.113, 6.367], [10.487, 3.394, 6.309], [3.935, 6.252, 10.492], [7.66, 7.845, 15.736], [7.031, 9.14, 15.012], [5.419, 5.748, 22.718], [9.621, 3.652, 16.74], [2.893, 2.009, 15.59], [6.858, 9.251, 21.191], [3.114, 4.174, 18.545], [1.796, 5.652, 19.124], [4.217, 8.461, 17.719], [10.898, 2.219, 17.476], [2.634, 7.487, 18.561], [4.524, 0.657, 17.08], [6.964, 2.009, 18.967], [4.32, 3.363, 16.24], [2.977, 5.75, 22.666], [1.608, 2.25, 21.186], [10.67, 9.249, 22.717], [5.743, 0.5, 20.9], [6.362, 7.269, 16.551], [5.711, 2.335, 17.363], [2.139, 9.365, 19.14], [10.992, 7.5, 20.903], [8.438, 0.433, 18.647], [5.744, 7.498, 20.904], [9.834, 9.616, 18.929], [10.993, 4.0, 20.902], [2.818, 9.612, 13.069], [2.977, 2.25, 22.659], [0.462, 9.612, 10.069], [9.524, 3.998, 22.294], [6.861, 2.249, 21.196], [8.372, 2.601, 15.475], [10.67, 5.749, 22.717], [9.655, 7.659, 18.58], [6.927, 9.136, 18.976], [5.743, 3.998, 20.903], [3.019, 0.497, 20.704], [0.904, 7.587, 17.56], [1.609, 5.75, 21.191], [2.978, 9.253, 22.664], [4.271, 3.997, 22.292], [8.228, 2.252, 22.673], [8.271, 3.995, 20.71], [3.034, 3.226, 13.813], [8.401, 4.088, 18.534], [5.853, 7.313, 18.437], [8.271, 0.505, 20.71], [1.769, 2.178, 19.103], [8.27, 7.499, 20.71], [5.418, 9.248, 22.715], [4.271, 0.498, 22.289], [9.126, 1.012, 16.796], [6.858, 5.748, 21.193], [4.197, 5.945, 18.351], [4.272, 7.498, 22.293], [8.228, 9.253, 22.664], [6.92, 5.736, 19.084], [3.021, 4.001, 20.705], [6.499, 1.897, 15.401], [9.523, 7.499, 22.293], [10.672, 2.248, 22.714], [10.992, 0.499, 20.899], [3.701, 8.389, 14.239], [9.536, 2.283, 18.971], [5.419, 2.247, 22.718], [7.115, 3.78, 16.982], [1.883, 0.739, 17.025], [3.106, 0.628, 18.621], [8.228, 5.75, 22.666], [0.833, 1.982, 15.217], [9.534, 5.672, 18.545], [3.021, 7.499, 20.709], [1.608, 9.25, 21.19], [9.524, 0.499, 22.294], [10.745, 9.587, 16.326], [5.474, 3.803, 14.337], [4.879, 7.267, 12.573], [3.561, 0.457, 14.53], [10.948, 5.462, 16.647], [9.145, 1.376, 14.019], [1.89, 3.617, 17.014], [8.809, 8.147, 16.84], [0.918, 10.333, 13.593], [3.77, 7.774, 7.555], [4.267, 2.514, 18.796], [4.913, 9.368, 15.734], [7.727, 10.243, 13.25], [5.765, 9.268, 9.766]]}, "notes_on_the_results": {"known_limit": "Where our DFT code holds a lanthanide's 4f shell in the core, it uses pslibrary's PAW files with an added f projector. That projector was set by agreement with VASP, so a repeat in VASP isn't wholly independent. "}, "run_times": ["melt and quench of 2 cells with the learned potential PET-MAD, 64 runs (158 atoms): 2,491 to 6,196 s each on 4 vCPUs (AMD EPYC, Intel Xeon).", "r²SCAN relaxation in our DFT code, 127 runs (158 atoms): 100 to 1,220 s each on 16 vCPUs (AMD EPYC, Intel Xeon).", "HSE06 single point in our DFT code, 4 runs (158 atoms): 748 to 918 s each on 16 vCPUs (Intel Xeon)."]}